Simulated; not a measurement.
{"formula": "Sr4MnRuO8", "space_group": "P4/mmm", "property": "relaxed structure and formation energy", "method": {"name": "r²SCAN+U (U = 1.7 eV on Mn)", "program": "dft", "known_error": "On oxides and halides with a U in our tests, it missed measured formation enthalpies by 0.03 eV per atom and volumes by 1% on average. Its competing phases and elements may have used any of our builds. Put on one zero, their energies agreed within 0.13 meV per atom in nine of ten, but about one magnetic run in fifty ended in another state."}, "notes": ["A learned potential took the relaxation's first steps, and DFT finished it. No distortion of lower symmetry was looked for, except any that an order of spins or orbitals brings, so the crystal may be unstable against one.", "The hull is built from a list of measured and predicted phases of these elements, in the same method. Most of those were relaxed by a learned potential and then loosely by DFT, which in a few left the potential's cell as it was.", "The energies of the metals with a U, and of O₂, F₂ and Cl₂, each have a shift that is fitted to measured formation enthalpies.", "The states at the Fermi level are averaged over about 0.1 eV.", "A label such as Sr1 counts that element's sites, in the structure's order.", "The formation energy is relative to fcc Sr (ferromagnetic in r²SCAN, unlike the real metal; the moments lower that metal by about 8 meV per Sr atom), Mn's fitted energy, hcp Ru and O₂'s fitted energy.", "The relaxed crystal is itself among the listed phases, one from the Materials Project.", "The calculation leaves out spin–orbit coupling, which is strong on Ru, and can change or remove the moments, and with them the order and any gap.", "r²SCAN+U can choose the wrong magnetic order, or give one to a crystal that really has none."], "caution": "Some of these results are doubtful; see the notes after them.", "values": {"formation_energy_eV_per_atom": -2.592, "energy_above_hull_meV_per_atom": 11, "band_gap_eV": 0.0, "states_at_fermi_level_per_eV_per_atom": 0.12, "unenhanced_sommerfeld_coefficient_mJ_per_K2_per_mol_of_atoms": 0.28, "density_g_per_cm3": 5.63, "volume_Å3_per_atom": 13.36, "magnetic_order": "antiferromagnetic", "kind_of_order_is_decided_in_this_method": true, "net_moment_μB_per_formula_unit": 0.0, "dimensions_of_bonding": 3, "is_polar": false, "nearest_neighbours_Å": {"Mn–O": 1.93, "Ru–O": 1.93, "Sr–O": 2.42}, "neighbours": {"Sr1": "9 O (1 at 2.42, 4 at 2.71 and 4 at 2.73 Å)", "Sr2": "9 O (1 at 2.51, 4 at 2.60 and 4 at 2.74 Å)", "Mn": "6 O (4 at 1.93 and 2 at 1.96 Å) [MnO₆ octahedron]", "Ru": "6 O (4 at 1.93 and 2 at 2.02 Å) [RuO₆ octahedron]", "O1": "2 Ru at 1.93 Å (180° apart) and 4 Sr at 2.71 Å", "O2": "2 Mn at 1.93 Å (180° apart) and 4 Sr at 2.60 Å", "O3": "1 Mn at 1.96 Å and 5 Sr (1 at 2.42 and 4 at 2.74 Å)", "O4": "1 Ru at 2.02 Å and 5 Sr (1 at 2.51 and 4 at 2.73 Å)"}, "shortest_distances_of_other_pairs_Å": {"Sr–Mn": 3.24, "Sr–Ru": 3.33, "Sr–Sr": 3.48, "Mn–Mn": 3.86, "Ru–Ru": 3.86}, "lowest_mixture_of_other_formulas": [{"formula": "Sr6Mn2RuO12", "space_group": "C2/m", "share_of_atoms": 0.75, "formation_energy_eV_per_atom": -2.653, "structure_is_by_analogy": true}, {"formula": "Sr2RuO4", "space_group": "Cmce", "share_of_atoms": 0.25, "formation_energy_eV_per_atom": -2.441, "structure_is_by_analogy": true}], "energy_above_that_mixture_meV_per_atom": 8}, "structure": {"cell": {"a": 3.861, "c": 12.551}, "sites": [["Sr", "2g", 0, 0, 0.3485], ["Sr", "2h", 0.5, 0.5, 0.1385], ["Mn", "1a", 0, 0, 0], ["Ru", "1d", 0.5, 0.5, 0.5], ["O", "2e", 0, 0.5, 0.5], ["O", "2f", 0, 0.5, 0], ["O", "2g", 0, 0, 0.156], ["O", "2h", 0.5, 0.5, 0.3388]], "relaxed_in": "r²SCAN+U (U = 1.7 eV on Mn)", "before_relaxation": {"source": "a calculated one from the Materials Project", "space_group": "P4/mmm", "cell": {"a": 3.927, "c": 12.681}, "sites": [["Sr", "2g", 0, 0, 0.3479], ["Sr", "2h", 0.5, 0.5, 0.1377], ["Mn", "1a", 0, 0, 0], ["Ru", "1d", 0.5, 0.5, 0.5], ["O", "2e", 0, 0.5, 0.5], ["O", "2f", 0, 0.5, 0], ["O", "2g", 0, 0, 0.1581], ["O", "2h", 0.5, 0.5, 0.3389]]}}, "notes_on_the_results": {"notes": ["Through its 9 O, Sr1 shares faces with 5 Sr and 4 Ru, edges with 4 Sr, and corners with 8 Sr and 1 Mn. Through its 9 O, Sr2 shares faces with 5 Sr and 4 Mn, edges with 4 Sr, and corners with 8 Sr and 1 Ru. Through its 6 O, Mn shares faces with 8 Sr, and corners with 2 Sr and 4 Mn (Mn–O–Mn 180°). Through its 6 O, Ru shares faces with 8 Sr, and corners with 2 Sr and 4 Ru (Ru–O–Ru 180°).", "The crystal lies 11 meV per atom above another structure of this formula, one from the Materials Project in space group Cmmm. That structure has a formation energy of −2.603 eV per atom and 13.7 Å³ per atom, and is listed with 14 atoms in its primitive cell. On its own mesh of k-points, that structure's gap is 0.5 eV in r²SCAN+U (a full calculation may find another magnetic order, and a gap that differs by about 1 eV).", "In its magnetic order, a distortion strains the crystal by up to 0.8%, which is averaged out in the structure that is given. Before that averaging, Mn has 6 O (2 at 1.91, 2 at 1.95 and 2 at 1.96 Å); Ru has 6 O (2 at 1.91, 2 at 1.95 and 2 at 2.02 Å).", "Occupations of the d shells' natural orbitals, out of 1 for each spin, with U = 1.7 eV on Mn: Mn, majority 1.00, 0.99 × 2, 0.63, 0.48 and minority 0.30, 0.25, 0.13 × 2, 0.12.", "The electrons with a U may settle in several states, and this is the lowest that a search found in this cell.", "The crystal comes out as a metal with its U, which suits insulators: a U favours moments, and an order of charges or orbitals that would open a gap can be missed."]}, "run_times": {"relaxation_and_ground_state": ["The learned potential PET-OMat, first guess at the structure, which DFT may not use (14 atoms): 15 s on 4 vCPUs (AMD EPYC).", "r²SCAN+U single point, 11 runs: from 10 s (14 atoms, 128 k-points, light settings) to 32 s (28 atoms, 16 k-points, spin-polarised, light settings) on 4 vCPUs (AMD EPYC), summing to 3.0 min.", "r²SCAN+U single point, 15 runs (spin-polarised): from 15 s (14 atoms, 512 k-points) to 2.9 min (56 atoms, 128 k-points) on 16 vCPUs, summing to 9.3 min.", "r²SCAN+U search for the lowest filling of the orbitals, 2 runs (spin-polarised, light settings): 27 s (28 atoms, 8 k-points) and 1.8 min (14 atoms, 16 k-points) on 4 vCPUs (AMD EPYC).", "r²SCAN+U relaxation, 9 runs (spin-polarised): from 19 s (14 atoms, 196 k-points, 6 steps) to 2.3 min (56 atoms, 128 k-points, 4 steps) on 16 vCPUs (AMD EPYC), summing to 9.0 min.", "r²SCAN+U single point with band energies (28 atoms, 256 k-points, bands at 140 k-points, spin-polarised): 75 s on 16 vCPUs (AMD EPYC).", "Together these used 5.6 vCPU-hours."]}}